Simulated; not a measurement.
{"formula": "Ca3InP3", "space_group": "Pnma", "property": "point defect", "of": {"defect": "Li on Ca's site", "site": ["Ca", "4c", 0.2698, 0.25, 0.2896]}, "method": {"name": "HSE06 supercell at one k-point, with the atoms held where r²SCAN left them after a search in PBEsol, and corrected for its size", "program": "VASP 6.6.1, with our DFT code for the band gap and the permittivities, and pydefect 0.10.1 for the correction", "known_error": "Only two deep acceptors' levels were checked, which were 0.06 and 0.13 eV deeper than measured; it binds localised holes less deeply than our study in r²SCAN, by up to 2 eV in the widest gaps."}, "notes": ["Charges from +1 to −1 were calculated, in a supercell of 84 atoms whose images lie 12.1 Å apart. There, at one mean-value k-point, away from Γ, VASP relaxed twelve defect structures with PBEsol, and then, with r²SCAN, the best at each charge that the defect held. A relaxation stops, often at its first step in the second functional, once it is predicted to gain under 4 meV more in the first or 8 meV in the second, and that gain is counted. One that runs out of steps may have up to 50 meV left. The size correction (after Kumagai and Oba) uses a static permittivity of 16 to 22 by axis. Of three sites it is on the one that is lowest at a charge of −1, by 0.22 and 0.27 eV in PBEsol. Its other charges were started only there, and on another site its levels may differ.", "Only the nearest neighbours are listed, so longer bonds may be left out.", "A shallow level's depth isn't the hybrid's own, since the model takes its mass and permittivity from the study in r²SCAN.", "The remaining notes are on the crystal's structure and ground state.", "The gap in r²SCAN is typically 20 to 30% too narrow, by our tests."], "structure": {"cell": {"a": 12.064, "b": 4.145, "c": 13.512}, "sites": [["Ca", "4c", 0.0665, 0.25, 0.1016], ["Ca", "4c", 0.2698, 0.25, 0.2896], ["Ca", "4c", 0.3471, 0.25, 0.0053], ["In", "4c", 0.0508, 0.25, 0.7], ["P", "4c", 0.0511, 0.25, 0.367], ["P", "4c", 0.1028, 0.25, 0.8865], ["P", "4c", 0.2526, 0.25, 0.6287]], "relaxed_in": "r²SCAN", "starting_structure": "a calculated one from the Materials Project"}, "values": {"host_band_gap_eV": 1.68, "stable_charges": [0, -1], "further_charges_may_be_stable": true, "transition_levels": [{"charges": "0/-1", "above_valence_band_eV": 0.02, "below_conduction_band_eV": 1.66, "kind": "shallow acceptor"}]}, "ground_state": {"method": "r²SCAN", "program": "our DFT code", "energy_above_hull_meV_per_atom": 0, "magnetic_order": "none"}, "notes_on_the_results": {"notes": ["VASP then ran HSE06 on two of the defect's structures and on the perfect cell, with the atoms held. Those are the states that were stable in r²SCAN or might become so, and the hybrid hasn't tested any other charge. The valence-band top is the perfect cell's highest level, moved by r²SCAN's step from its k-point to the true top, and the gap of 1.7 eV is HSE06's by our DFT code.", "As the Fermi level rises through the gap, the defect's charge goes from 0 to −1. (0/−1) is shallow: no deeper state of its hole was found, and a hydrogen-like model with a calculated band mass of 0.44 free-electron masses binds it by roughly 0.019 eV. No positive state was found to be stable in the gap (but no starting structure put a second hole into the first one's distortion).", "Counting from the valence-band top, the study from r²SCAN's energies, in the same gap, has (0/−1) at 0.13 eV. That study's energy at a charge of 0 isn't plain r²SCAN's, whose self-interaction tends to spread a carrier. The trapped hole's energy is taken from its orbital, as calculated in the same structure without that carrier.", "At a charge of −1, it has 3 P at 2.61 to 2.77 Å and 2 In at 3.17 to 3.20 Å, where Ca had 5 P at 2.84 to 3.02 Å and 2 In at 3.23 Å (of which 2 P are now 3.26 to 3.31 Å away)."]}, "run_times": {"this_property": ["Our DFT code, r²SCAN single point (28 atoms, 20 k-points): 23 s on 4 vCPUs (Intel Xeon 6975P-C).", "Our DFT code, HSE06 single point with band energies (28 atoms, 12 k-points, bands at 1 k-point): 2.0 min on 32 vCPUs (Intel Xeon).", "Our DFT code, r²SCAN single point with band energies (28 atoms, 32 k-points, bands at 4 k-points): 13 s on 16 vCPUs (Intel Xeon).", "Our DFT code, r²SCAN DFPT Γ-point phonons, permittivity and Born charges with their ground state (28 atoms, 40 k-points, 176-point k-mesh for the density and further k-points of its own for the field's response): 7.5 min on 16 vCPUs (AMD EPYC).", "pydefect, finite-size charge corrections, 18 runs: 2 to 4 s each on 4 vCPUs (AMD EPYC), summing to 45 s.", "Its runs, timed or not, include those on the perfect crystal, and the semilocal search for the defect's structures."]}}